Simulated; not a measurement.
{"formula": "CdIn2Se4", "space_group": "I-42m", "property": "relaxed structure and formation energy", "method": {"name": "r²SCAN+rVV10", "program": "dft", "known_error": "On compounds with a large volume per atom in our tests, it missed measured formation enthalpies by 0.06 eV per atom and volumes by 1.7% on average. Its competing phases and elements may have used any of our builds. Put on one zero, their energies agreed within 0.13 meV per atom in nine of ten, but about one magnetic run in fifty ended in another state."}, "notes": ["A learned potential took the relaxation's first steps, and DFT finished it. No distortion of lower symmetry was looked for, except any that an order of spins or orbitals brings, so the crystal may be unstable against one.", "The hull is built from a list of measured and predicted phases of these elements, in the same method. Most of those were relaxed by a learned potential and then loosely by DFT, which in a few left the potential's cell as it was.", "The formation energy is relative to hcp Cd, fcc In and trigonal Se.", "The gap in r²SCAN+rVV10 is typically 20 to 30% too narrow, by our tests."], "structure": {"cell": {"a": 5.789, "c": 11.852}, "sites": [["Cd", "2a", 0, 0, 0], ["In", "4d", 0, 0.5, 0.25], ["Se", "8i", 0.2226, 0.2226, 0.3845]], "relaxed_in": "r²SCAN+rVV10", "before_relaxation": {"source": "a calculated one from the Materials Project", "space_group": "I-42m", "cell": {"a": 5.839, "c": 11.989}, "sites": [["Cd", "2a", 0, 0, 0], ["In", "4d", 0, 0.5, 0.25], ["Se", "8i", 0.226, 0.226, 0.3826]]}}, "values": {"formation_energy_eV_per_atom": -0.712, "energy_above_hull_meV_per_atom": 0, "cohesive_energy_eV_per_atom": 3.2, "band_gap_eV": 1.2, "gap_is_direct": true, "least_direct_gap_eV": 1.2, "density_g_per_cm3": 5.5, "volume_Å3_per_atom": 28.37, "magnetic_order": "none", "dimensions_of_bonding": 3, "is_polar": false, "nearest_neighbours_Å": {"In–Se": 2.6, "Cd–Se": 2.65}, "neighbours": {"Cd": "4 Se at 2.65 Å [CdSe₄ tetrahedron, angles 105 to 118°]", "In": "4 Se at 2.60 Å [InSe₄ tetrahedron, angles 105 to 112°]", "Se": "2 In at 2.60 Å and 1 Cd at 2.65 Å"}, "lowest_mixture_of_other_formulas": [{"formula": "In2Se3", "space_group": "I4_1/amd", "share_of_atoms": 0.714, "formation_energy_eV_per_atom": -0.674, "structure_is_by_analogy": true}, {"formula": "CdSe", "space_group": "P6_3mc", "share_of_atoms": 0.286, "formation_energy_eV_per_atom": -0.726, "structure_is_from": "the Materials Project"}], "energy_above_that_mixture_meV_per_atom": -23}, "measured": ["Measured on CdIn2Se4 (P-42m): band gap 1.55 eV (photocurrent spectral response in a photoelectrochemical cell).", "Measured on CdIn2Se4 (α, P-42m): band gap 1.55 eV (indirect, photoconductivity).", "Measured on CdIn2Se4 (α, P-42m): band gap 1.51 eV (300 K, indirect, absorption).", "Measured on CdIn2Se4 (tetragonal pseudocubic, P-42m): density 5.54 g/cm³.", "Measured on CdIn2Se4 (P-42m): density 5.54 g/cm³ (direct experimental density, not x-ray).", "Measured on CdIn2Se4 (β): smallest direct gap 1.49 eV (300 K, unpolarized, absorption).", "Measured on CdIn2Se4 (β): smallest direct gap 1.49 eV (300 K, absorption)."], "notes_on_the_results": {"notes": ["Through its 4 Se, Cd shares corners with 8 In. Through its 4 Se, In shares corners with 4 Cd and 4 In (In–Se–In 104°).", "Another structure of this formula, one from the Materials Project in space group I-4, lies 1 meV per atom below the crystal, which counts as a tie, and has nearly the same volume.", "The relaxed crystal is itself among the listed phases, one from the Materials Project, and the Materials Project or the COD lists a sample in its space group.", "No moments survive from a start with parallel spins.", "The band gap is direct, at Γ."]}, "run_times": {"relaxation_and_ground_state": ["r²SCAN+rVV10 single point, 2 runs (7 atoms): 12 s (200 k-points) and 15 s (75 k-points, spin-polarised) on 4 vCPUs (AMD EPYC).", "r²SCAN+rVV10 relaxation (7 atoms, 75 k-points, 6 steps): 16 s on 4 vCPUs (AMD EPYC).", "r²SCAN+rVV10 single point with band energies, 2 runs (7 atoms, 75 k-points): 8 s (bands at 3 k-points) and 16 s (bands at 49 k-points) on 4 vCPUs (AMD EPYC).", "Together these used 4.5 vCPU-minutes."]}}